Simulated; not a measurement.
{"formula": "Tl2SrPuS4", "space_group": "P2/m", "property": "magnetic ground state among collinear orders", "method": {"name": "r²SCAN+rVV10", "program": "dft", "known_error": "On compounds of Ce, Yb and the actinides in our tests, it told rightly whether a magnet has a net moment or is an antiferromagnet in 29 of 41, and gave moments to 30 of 43 that have no magnetic order."}, "notes": ["The moments are spins alone, and a site's is that within a sphere whose radius is about 0.4 of its atom's shortest bond.", "A label such as S1 counts that element's sites, in the structure's order.", "The values with spin–orbit coupling rest on a further run, with no atom moved and the spins started along c. All the others leave it out. A small change in an actinide's spin doesn't show that the coupling matters little.", "A partly filled 5f shell has several states in r²SCAN, and a calculation can end in one that is up to 0.1 eV per atom above the lowest, with another gap and another ranking of the magnetic orders.", "The moments on plutonium are the spins alone, without the orbital moment, which opposes the spin and is usually as large or larger. The real moments on plutonium, and their order, may be quite different, or they may vanish. With five 5f electrons plutonium's real moment is about 1 μB at most, and with six it is zero, so a larger spin here doesn't mean a larger real moment.", "r²SCAN puts the filled 5f levels of plutonium too high and the empty ones too low, so the real gap may be much wider than r²SCAN's."], "caution": "Some of these results are doubtful; see the notes after them.", "values": {"magnetic_order": "antiferromagnetic", "kind_of_order_is_decided_in_this_method": true, "net_moment_μB_per_formula_unit": 0.0, "site_moments_μB": {"Pu": [4.08, -4.08], "S1": [0.08, -0.08]}, "with_spin_orbit": {"sizes_of_spin_moments_μB": {"Pu": 3.86}}, "without_it_on_the_same_k_points": {"sizes_of_spin_moments_μB": {"Pu": 4.09}}, "list_of_orders": [{"order": "spins opposed in none of the Pu–Pu pairs at 4.16 Å, none at 7.19 Å and all at 7.72 Å", "energy_meV_per_magnetic_atom": -3.4}, {"order": "the ground state's order (spins opposed in all of the Pu–Pu pairs at 4.16 Å, all at 7.19 Å and none at 7.72 Å)", "energy_meV_per_magnetic_atom": -3.2}, {"order": "spins opposed in all of the Pu–Pu pairs at 4.16 Å, none at 7.19 Å and all at 7.72 Å", "energy_meV_per_magnetic_atom": -3.0}, {"order": "spins opposed in none of the Pu–Pu pairs at 4.16 Å, all at 7.19 Å and none at 7.72 Å", "energy_meV_per_magnetic_atom": -1.0}, {"order": "parallel spins", "energy_meV_per_magnetic_atom": 0}]}, "structure": {"cell": {"a": 7.191, "b": 4.154, "c": 7.72, "beta": 108.13}, "sites": [["Tl", "1a", 0, 0, 0], ["Tl", "1e", 0.5, 0.5, 0], ["Sr", "1f", 0, 0.5, 0.5], ["Pu", "1g", 0.5, 0, 0.5], ["S", "2m", 0.2661, 0, 0.7076], ["S", "2n", 0.2868, 0.5, 0.2973]], "relaxed_in": "r²SCAN+rVV10", "starting_structure": "a calculated one from the Alexandria database"}, "ground_state": {"method": "r²SCAN+rVV10", "program": "dft", "energy_above_hull_meV_per_atom": 37}, "notes_on_the_results": {"notes": ["By their coarse meshes of k-points, the list's energies can be several meV off.", "Spins are opposed in all of the Pu–Pu pairs at 4.15 Å. The spins form alternating (110) layers, 3.5 Å apart.", "This is the lowest state found from eight collinear starts. The list's distances and energies, per Pu, are from rougher runs with fewer k-points, on the structure relaxed from parallel spins. With the two compared states relaxed and with the full k-points, this state lies 3.5 meV per Pu below parallel spins. The order that is lowest in the list has no final run to set against this one, so the pattern of the opposed spins is in doubt. The list leaves out further states, from −0.7 up."]}}